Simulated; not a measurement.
{"step": "CHCC* → CH* + C2*", "face": "W(110)", "about": "Part of a network of reactions for the thermal atomic layer deposition of W on itself. The slab was cut from the crystal at rev-vdW-DF2's lattice (a = 3.172 Å), and is 6.7 Å thick, with its lowest 50% of atoms held. In rev-vdW-DF2's tests of this slab with Cl, CO and an adatom, a finer k-mesh than the energies' moved an energy of adsorption by up to 0.04 eV (2.1%), a wider cell (where the site was the same) by 0.010 eV (0.5%), and more held layers by 0.02 eV (0.8%), where the percentages are of those energies' mean size.", "method": "Plane-wave PAW DFT in our DFT code. rev-vdW-DF2 made the structures and vibrations, from starts that learned potentials proposed, and r²SCAN+rVV10, optB88-vdW and RPBE are single points on those structures. optB88-vdW is close kin to rev-vdW-DF2, so their agreement shows little, and RPBE has no dispersion, so it binds large fragments too weakly. A star marks what is adsorbed. Each fragment is alone in its cell on a clean face, where a film that grows is crowded and rough. Energies are electronic, with no zero-point energy unless they say so. The slab is W64, with its lowest 32 atoms held, in a cell of 1.14 nm² by 22.5 Å, with a dipole correction. Its k-mesh is 3×3 for structures and 3×3 for energies, which are extrapolated from a Gaussian smearing of 0.2 eV. Each energy had a search for lower electronic states. rev-vdW-DF2's also tested for a magnet, and the other methods have spin only where it found one. Wavenumbers are with the slab held still, so by the reduced mass the stretch of a bond to one of its atoms is too low, by up to about half where that atom is much the lighter. Reactants and products are each at their lowest found, and apart, from runs that aren't among those timed here. Atoms count as bonded within 1.22 times the sum of their covalent radii plus 0.1 Å, and hollows of different stacking aren't told apart.", "search": "The learned potential PET-MAD began 18 scans and 40 guesses with the bonds half made, and refined the lowest, which it also tried at 24 other places. Another learned potential climbed from 32 copies of the lowest tops. DFT tried 1 of the lowest paths, and a lower one may exist. Moves between sites and conformers are taken to be faster than the step. One calculator jumped between all these structures, which is the likely cause of any warning on its trajectory's energy.", "known_errors": ["Against 15 barriers of small molecules on Ru, Rh, Ir and NiAl, derived from measurements (three are those of functionals that match molecular beams, one of them RPBE), the mean absolute error was 0.41 eV (46% of the mean size) in rev-vdW-DF2, 0.50 (55%) in r²SCAN+rVV10, 0.35 (39%) in optB88-vdW and 0.16 (18%) in RPBE. On average rev-vdW-DF2 put the 7 from the gas 0.56 eV (77%) too low, the 5 splittings on the surface 0.29 eV (31%) too low and the 3 recombinations 0.28 eV (22%) too high. In rev-vdW-DF2, 29 differences between them of over 0.2 eV (0.87 on average) were 58% off, and 86% had the right sign. So rev-vdW-DF2 missed our pass mark (0.2 eV and 25%, with differences under 50% off and 85% right in sign). RPBE met it. Trends between faces are barely tested. No measured case had a halogen, a precursor or a large ligand, or was on Mo or a silicide.", "A random 162 steps were searched again on PET-MAD alone, about three times as hard and from another seed. In rev-vdW-DF2 its top was over 0.1 eV lower (about 14% of a typical barrier) in 24, and that much higher in 11. Only 10 of the lower ones were converged saddles that lead to the products, and those were at most 0.5 eV lower.", "As a test of the program alone, VASP made r²SCAN+rVV10 single points on the same structures for 1099 steps of smaller fragments without spin. Its barriers differed from our DFT code's by a mean 0.004 eV (0.6% of their mean size), and by at most 0.03."], "outcome": "The top is a saddle that was converged on DFT's forces, with a negative curvature along its mode. DFT relaxations from its two sides gave the structures before and after it. Those could stop at 0.05 eV/Å, so either may be a shelf and no true minimum.", "top_above_the_reactants_eV": {"rev-vdW-DF2": 0.34, "r²SCAN+rVV10": 0.34, "optB88-vdW": 0.33, "RPBE": 0.34, "range": "0.01 eV, 3% of their mean size (0.01 eV without RPBE)"}, "reaction_energy_eV": {"rev-vdW-DF2": -1.25, "r²SCAN+rVV10": -1.45, "optB88-vdW": -1.28, "RPBE": -1.31, "range": "0.20 eV, 15% of their mean size (0.20 eV without RPBE)", "signs": "agree"}, "rates": {"about": "By transition-state theory, at kT/h over the highest in free energy of the top and the two sides, with no tunnelling, diffusion or count of equivalent paths. Where two fragments meet, a constant is per site, and is to be multiplied by both coverages. The adsorbate's atoms vibrate harmonically on a rigid slab, with imaginary modes and those under 50 cm⁻¹ raised to that, which understates the entropy of what is loosely bound.", "°C": [200, 300, 400], "forward": {"rev-vdW-DF2_zero_point_change_to_the_top_eV": -0.05, "rev-vdW-DF2_prefactor_over_the_top_at_300_°C_per_s": "9.5e+12", "log10_rate_constant_per_s": {"rev-vdW-DF2": [9.8, 10.4, 10.8], "r²SCAN+rVV10": [9.8, 10.4, 10.8], "optB88-vdW": [9.9, 10.5, 10.9], "RPBE": [9.8, 10.4, 10.8], "range": [0.1, 0.1, 0.1], "range_without_RPBE": [0.1, 0.1, 0.1]}}, "backward": {"rev-vdW-DF2_zero_point_change_to_the_top_eV": -0.02, "rev-vdW-DF2_prefactor_over_the_top_at_300_°C_per_s": "8.1e+12", "log10_rate_constant_per_s": {"rev-vdW-DF2": [-3.8, -0.8, 1.2], "r²SCAN+rVV10": [-5.9, -2.6, -0.3], "optB88-vdW": [-4.1, -1.1, 1.0], "RPBE": [-4.5, -1.4, 0.7], "range": [2.1, 1.8, 1.5], "range_without_RPBE": [2.1, 1.8, 1.5]}}}, "in_rev-vdW-DF2": {"apart": {"CHCC*": "C to 3 W (×3)", "CH*": "C to 4 W", "C2*": "C to 3 W (×2)"}, "along_the_path": {"before": {"eV_against_the_top_on_the_structures_mesh": -0.34, "parting_C2–C3_Å": 1.48, "bonded": "C to 3 W (×3)"}, "top": {"eV_against_the_top_on_the_structures_mesh": 0.0, "parting_C2–C3_Å": 1.9, "bonded": "C to 3 W (×3)"}, "after": {"eV_against_the_top_on_the_structures_mesh": -1.05, "parting_C2–C3_Å": 2.92, "bonded": "C to 3 W (×3)"}}, "at_the_top": {"bonds_to_the_slab_Å": {"C1–W(s)": [2.07, 2.2, 2.22], "C2–W(s)": [2.1, 2.23, 2.25], "C3–W(s)": [2.13, 2.22, 2.27]}, "own_bonds_Å": {"C1–C2": 1.37, "C2–C3": 1.9, "C3–H4": 1.1}, "bader_charge_e": -2.14, "bader_charges_e": {"C1": -0.77, "C2": -0.65, "C3": -0.82, "H4": 0.09}, "work_function_eV": {"clean": 5.02, "with_it": 4.93}, "d_band_centre_of_the_bonded_atoms_when_clean_eV": 0.0, "largest_move_of_a_slab_atom_Å": 0.13, "wavenumbers_cm-1": "427i 255 348 424 464 479 527 557 720 887 1275 3029", "structure_Å": "C1 0.00 0.00 1.38; C2 1.11 -0.81 1.38; C3 1.07 -2.71 1.41; H4 1.05 -2.82 2.51; W(s) -0.44 -1.70 0.05; W(s) -1.32 0.96 0.10; W(s) 1.49 0.95 0.03; W(s) 2.50 -1.67 0.06; W(s) 0.55 -4.26 0.05"}}, "run_times": ["a search for a fragment's poses with the learned potential PET-MAD (68 atoms): 157 s on 16 vCPUs (Intel Xeon).", "a search for a step's saddles with the learned potential PET-MAD (68 atoms): 302 s on 16 vCPUs (AMD EPYC).", "rev-vdW-DF2 search for a saddle and its ends in our DFT code, with the learned potential PET-MAD choosing the steps (68 atoms): 508 s on 16 vCPUs (AMD EPYC).", "rev-vdW-DF2 relaxation of a slab in our DFT code (64 atoms): 78 s on 16 vCPUs (Intel Xeon).", "rev-vdW-DF2 single point on a slab in our DFT code, with a search for lower electronic states, 3 runs (64 to 68 atoms): 35 to 563 s each on 16 vCPUs (AMD EPYC, Intel Xeon).", "r²SCAN+rVV10 single point on a slab in our DFT code, with a search for lower electronic states, 2 runs (64 to 68 atoms): 196 to 274 s each on 16 vCPUs (Intel Xeon).", "optB88-vdW single point on a slab in our DFT code, with a search for lower electronic states, 2 runs (64 to 68 atoms): 75 to 96 s each on 16 vCPUs (AMD EPYC, Intel Xeon).", "RPBE single point on a slab in our DFT code, with a search for lower electronic states, 2 runs (64 to 68 atoms): 36 to 42 s each on 16 vCPUs (AMD EPYC).", "searches for saddles and their ends with a learned potential, and not DFT (68 atoms): 11 s on one shared H100.", "rev-vdW-DF2 force constants of an adsorbate by finite differences in our DFT code (68 atoms): 1,780 s on 16 vCPUs (Intel Xeon)."]}